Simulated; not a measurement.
{"formula": "Pb2MoO5", "space_group": "C2/m", "property": "surface energy and band edges", "of": {"face": "(1 1 -1)", "termination": "Pb, with O at 0.66 Å beneath it as cut"}, "method": {"name": "r²SCAN on a slab, with HSE06 for the band edges that are marked so", "program": "dft", "known_error": "In our tests on ten faces, ionisation energies were on average 0.4 eV off in HSE06 and 0.8 in r²SCAN, and up to 1.1 and 1.7 too low (MgO), and seven faces' affinities 0.3 and 0.4 eV off on average, and up to 0.9 and 1.2; the surface energy is untested."}, "notes": ["The cut isn't flat, but goes round some atoms.", "The slab is bare and stoichiometric. A learned potential (PET-OMat) chose its cut and starting positions, from which r²SCAN relaxed it, with its middle held. A reconstruction may have been missed.", "The remaining notes are on the crystal's structure and ground state.", "In a wide-gap oxide of Ti, V, Nb, Ta, Mo or W, the gap in r²SCAN is typically 0 to 15% below the measured edge of absorption, by our tests."], "caution": "Some of these results are doubtful; see the notes after them.", "values": {"surface_energy_J_per_m2": 0.25, "ionisation_energy_eV": 5.16, "electron_affinity_eV": 2.05, "ionisation_energy_hse06_eV": 5.52, "electron_affinity_hse06_eV": 1.74, "gap_at_face_eV": 3.11, "tensile_surface_stress_averaged_over_directions_N_per_m": 0.4, "outer_atoms_move_out_from_slab_middle_A": {"Pb": 0.1}}, "structure": {"cell": {"a": 14.26, "b": 5.818, "c": 7.358, "beta": 113.52}, "sites": [["Pb", "4i", 0.0122, 0, 0.2545], ["Pb", "4i", 0.364, 0, 0.8868], ["Mo", "4i", 0.3312, 0, 0.3395], ["O", "4g", 0, 0.247, 0], ["O", "4i", 0.2008, 0, 0.3031], ["O", "4i", 0.4102, 0, 0.599], ["O", "8j", 0.1449, 0.2578, 0.7795]], "relaxed_in": "r²SCAN", "starting_structure": "a measured one from the Crystallography Open Database", "slab": {"atoms": 80, "thickness_A": 22.7, "surface_cell": {"a": 7.7, "b": 8.46, "gamma": 109.2}}}, "ground_state": {"method": "r²SCAN", "program": "dft", "energy_above_hull_meV_per_atom": 0, "magnetic_order": "none"}, "notes_on_the_results": {"notes": ["Relaxing moves O atoms by up to 1.0 Å, so the values are of a face that has rearranged, and may no longer end as it was cut.", "The cut breaks 6.5 Pb–O (2.31 to 2.62 Å) bonds per nm², besides 6.5 Pb–O (2.88 Å) contacts, for the two new faces together.", "The values leave out spin–orbit coupling, which takes the crystal's gap from 3.11 to 3.06 eV, and can move both band edges.", "Another cut of this face gives 0.29 J/m²."]}, "run_times": {"this_property": ["The learned potential PET-OMat, first guess at the structure, which DFT may not use (16 atoms): 9 s on 4 vCPUs (AMD EPYC).", "The learned potential PET-OMat, screening and relaxations of candidate slabs, 3 runs (at most 128 atoms): from 2.6 min (1 face) to 15 min (13 faces) on 16 vCPUs (AMD EPYC), summing to 21 min.", "r²SCAN relaxation in a fixed cell, 8 runs (cell with vacuum): from 16 s (32 atoms, 9 k-points, 6 steps) to 69 s (80 atoms, 6 k-points, 8 steps) on 16 vCPUs (AMD EPYC), summing to 4.4 min.", "r²SCAN single point, 10 runs (cell with vacuum): from 13 s (48 atoms, 4 k-points) to 39 s (80 atoms, 9 k-points) on 16 vCPUs (AMD EPYC), summing to 3.6 min.", "r²SCAN single point, 5 runs: from 10 s (16 atoms, 48 k-points) to 30 s (32 atoms, 9 k-points, cell with vacuum) on 4 vCPUs (AMD EPYC), summing to 96 s.", "r²SCAN single point with band energies, 4 runs (cell with vacuum): from 36 s (48 atoms, 12 k-points, bands at 22 k-points) to 85 s (80 atoms, 9 k-points, bands at 20 k-points) on 16 vCPUs (AMD EPYC), summing to 4.1 min.", "r²SCAN single point with band energies, 2 runs (16 atoms, bands at 1 k-point): 8 s (36 k-points) and 9 s (30 k-points) on 4 vCPUs (AMD EPYC).", "HSE06 single point with band energies (16 atoms, 30 k-points, bands at 1 k-point): 17 s on 16 vCPUs (Intel Xeon).", "HSE06 single point, 4 runs (cell with vacuum): from 46 s (32 atoms, 6 k-points) to 73 s (48 atoms, 4 k-points) on 16 vCPUs (AMD EPYC), summing to 4.2 min.", "Together these used 10 vCPU-hours.", "These runs were for 4 cuts of its faces together."]}}